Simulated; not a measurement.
{"formula": "Rb3Ce2MgSe6", "space_group": "C2/m", "property": "band gap", "method": {"name": "HSE06, without phonons or spin–orbit coupling", "program": "dft", "known_error": "We have no test on such magnets, and in our tests on 44 magnetic insulators of 3d metals HSE06 missed the measured gap by 0.7 eV on average."}, "notes": ["Whether the gap is direct is judged in the zone of the magnetic cell, which is twice as large as the crystal's primitive cell and folds its bands.", "The remaining notes are on the crystal's structure and ground state.", "r²SCAN leaves the 4f electron of trivalent Ce at the Fermi level, which can make an insulator a metal. A partly filled 4f shell has several states in r²SCAN, and a calculation can end in one that is up to 0.1 eV per atom above the lowest.", "r²SCAN+rVV10 can give a metal moments that are too large, or that the real one lacks, and can choose the wrong order."], "caution": "Some of these results are doubtful; see the notes after them.", "structure": {"cell": {"a": 7.34, "b": 12.721, "c": 8.239, "beta": 107.33}, "sites": [["Rb", "2a", 0, 0, 0], ["Rb", "4g", 0, 0.333, 0], ["Ce", "4h", 0, 0.1666, 0.5], ["Mg", "2d", 0, 0.5, 0.5], ["Se", "4i", 0.2393, 0, 0.6962], ["Se", "8j", 0.2282, 0.3368, 0.6957]], "relaxed_in": "r²SCAN+rVV10", "starting_structure": "a calculated one from the Alexandria database"}, "values": {"band_gap_eV": 0.25, "gap_type": "indirect, but nearly direct", "least_direct_gap_eV": 0.26, "sizes_of_the_largest_moments_within_atomic_spheres_μB": {"Ce": 0.72}}, "ground_state": {"method": "r²SCAN+rVV10", "program": "dft", "energy_above_hull_meV_per_atom": 20, "band_gap_eV": 0.0, "magnetic_order": "antiferromagnetic", "kind_of_order_is_decided_in_this_method": false}, "notes_on_the_results": {"notes": ["HSE06's state is the lower of two that were found with the d or f orbitals filled differently, by 3 meV per atom.", "The remaining notes are on the crystal's structure and ground state.", "The magnetic order is undecided, since the states that were compared may fill their orbitals differently.", "The ground state's Fermi level lies less than 0.1 eV above a gap of about 0.9 eV, with 2 electrons between them for every 24 atoms, and less than 0.1 eV below a gap of about 0.6 eV, with 2 holes between them for every 24 atoms."]}, "run_times": {"this_property": ["HSE06 single point with band energies, 3 runs (24 atoms, 12 k-points, bands at 7 k-points, spin-polarised): 28 to 51 min each on 32 vCPUs (Intel Xeon), summing to 1.9 h.", "PBEsol+U single point, 2 runs (24 atoms, 4 k-points, spin-polarised): 33 s to 5.4 min each on 4 vCPUs (Intel Xeon).", "PBEsol+U search for the lowest filling of the orbitals (24 atoms, 4 k-points, spin-polarised, light settings): 2.6 min on 4 vCPUs (Intel Xeon).", "Together these used 61 vCPU-hours."]}}